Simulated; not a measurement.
{"formula": "NaTeF5", "space_group": "Pnma", "property": "elastic stiffness", "method": {"name": "r²SCAN, from the stresses under small strains with the atoms relaxed, at 0 K", "program": "dft", "known_error": "In our tests of r²SCAN on semiconductors and insulators without moments, the bulk modulus was typically 6% from the measured one (167 crystals), and the shear modulus 4%, mostly too high (57)."}, "notes": ["The values leave out spin–orbit coupling.", "The remaining notes are on the crystal's structure and ground state.", "The gap of a halide in r²SCAN is typically 25 to 35% too narrow, by our tests.", "With spin–orbit coupling a gap in r²SCAN is usually too narrow, so it needn't be nearer the real one than the gap without."], "caution": "Some of these results are doubtful; see the notes after them.", "values": {"bulk_modulus_GPa": null, "shear_modulus_GPa": null, "young_modulus_GPa": null, "poisson_ratio": null, "elastically_stable": null, "elastic_constants_GPa": null, "density_g_per_cm3": 3.83}, "structure": {"cell": {"a": 10.177, "b": 5.88, "c": 7.123}, "sites": [["Na", "4c", 0.0022, 0.25, 0.1802], ["Te", "4c", 0.2355, 0.25, 0.6502], ["F", "4c", 0.1928, 0.25, 0.39], ["F", "8d", 0.0991, 0.0167, 0.645], ["F", "8d", 0.1351, 0.5236, 0.0486]], "relaxed_in": "r²SCAN", "starting_structure": "a measured one from the Crystallography Open Database"}, "ground_state": {"method": "r²SCAN", "program": "dft", "energy_above_hull_meV_per_atom": 0, "magnetic_order": "none"}, "notes_on_the_results": {"notes": ["A strain of about 1% moves atoms by up to 0.25 Å, too far for the stresses to be taken as linear in it, so there are no reliable elastic constants. The crystal is very soft along that motion, or unstable. Atoms of the site F2, counting that element's sites in the structure's order, move furthest, one of them roughly along [1−2−1], under the strain ε₃ = −1%, ε₆ = +1.5% (x along a and y in the plane of a and b).", "A linear fit to the stresses all the same gives, in GPa, C₁₁ = 44.7, C₁₂ = 25.2, C₁₃ = 16.7, C₂₂ = 44.1, C₂₃ = 10.8, C₃₃ = 24.7, C₄₄ = 2.2, C₅₅ = 14.1, C₆₆ = 18.7 (atoms relaxed under strains of about 1%, x along a and y in the plane of a and b). Hill's mean of those gives a bulk modulus of 22.4 GPa and a shear modulus of 8.7 GPa. These numbers may be far off, and don't count as results."]}, "run_times": {"this_property": ["r²SCAN relaxation in a fixed cell for the elastic constants, 6 runs (28 atoms, 48 k-points): from 19 s (6 steps) to 46 s (10 steps) on 16 vCPUs (AMD EPYC), summing to 2.9 min."]}}